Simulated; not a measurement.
{"formula": "FePt4", "space_group": "C2", "property": "plasma frequency and Fermi velocity", "method": {"name": "r²SCAN", "program": "The DFT code and BoltzTraP2 26.3.1", "known_error": "In our tests on 28 metals, its plasma frequencies missed the measured ones by 13% in the median and were mostly too high, most of all in the magnets Fe and FeSn, at 1.7 and 2.6 times the measured."}, "notes": ["BoltzTraP2 interpolated the bands from 8257 irreducible k-points. The sums over the Fermi surface are at 300 K, without spin–orbit coupling. The plasma frequency is Drude's, unscreened. All electrons are taken to have one mean free path λ, which isn't calculated. Correlations that make electrons heavier are left out.", "These are the figures of the magnetic order that is given, and can change much with that order.", "The remaining notes are on the crystal's structure and ground state.", "Another structure of this formula, one from Alexandria in space group I4/m, lies 24 meV per atom below the crystal.", "r²SCAN puts the magnetic metals Cr, Fe and Co too low in energy beside many of their compounds, so one that has been made can seem unstable, most of all where that element is among its competing phases.", "r²SCAN can give a metal moments that are too large, or that the real one lacks, and can choose the wrong order."], "values": {"plasma_frequency_eV": 3.91, "rms_fermi_velocity_1e5_m_per_s": 3.78, "resistivity_times_mean_free_path_1e-16_ohm_m2": 15.2, "lowest_plasma_frequency_eV": 3.68, "highest_plasma_frequency_eV": 4.04, "resistivity_times_mean_free_path_along_best_axis_1e-16_ohm_m2": 13.9, "resistivity_times_mean_free_path_along_worst_axis_1e-16_ohm_m2": 16.9, "spin_polarisation_of_current_percent": 54}, "structure": {"cell": {"a": 9.508, "b": 4.744, "c": 7.138, "beta": 112.22}, "sites": [["Fe", "4c", 0.105, 0, 0.2124], ["Pt", "2a", 0, 0.5288, 0], ["Pt", "2b", 0, 0.1572, 0.5], ["Pt", "4c", 0.1017, 0.6555, 0.7004], ["Pt", "4c", 0.1881, 0.1546, 0.9076], ["Pt", "4c", 0.2001, 0.5031, 0.3947]], "relaxed_in": "r²SCAN", "starting_structure": "a calculated one from the Alexandria database"}, "ground_state": {"method": "r²SCAN", "program": "dft", "energy_above_hull_meV_per_atom": 89, "magnetic_order": "ferromagnetic"}, "notes_on_the_results": {"notes": ["The plasma frequency is 4.04 eV at 17° from the normal to the ab plane, 3.99 along b and 3.68 at 17° from a, with a root mean square of 3.91.", "The resistivity times λ is 13.9 × 10⁻¹⁶ Ω m² at 12° from the normal to the ab plane, 15.0 along b and 16.9 at 12° from a, with a harmonic mean of 15.2.", "The mean plasma frequency is 3.43 eV for the majority spin and 1.87 eV for the minority spin, which add in squares. In these sums the two spins have 0.21 and 0.40 states per eV and atom, with root-mean-square velocities of 5.66 and 2.23 × 10⁵ m/s. With one relaxation time, the current's spin polarisation is 54%, in favour of the majority spin."]}, "run_times": {"this_property": ["r²SCAN single point with band energies, 38 runs (10 atoms, 756 k-points, spin-polarised): from 43 s (bands at 137 k-points) to 2.8 min (bands at 393 k-points) on 16 vCPUs, summing to 53 min.", "BoltzTraP2, band interpolation and Boltzmann transport, 4 runs (10 atoms, 15 bands): from 21 s (137 irreducible k-points) to 61 s (2,806 irreducible k-points) on 4 vCPUs (Intel Xeon), summing to 2.1 min.", "BoltzTraP2, band interpolation and Boltzmann transport (10 atoms, 15 bands, 8,257 irreducible k-points): 3.0 min on 32 vCPUs (AMD EPYC).", "Together these used 16 vCPU-hours."]}}